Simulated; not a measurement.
{"formula": "Mg2PtZn", "space_group": "Cmcm", "property": "optical response and colour of a metal", "method": {"name": "r²SCAN", "program": "dft", "known_error": "In our tests on 21 metals, its reflectance near 633 nm missed the measured one by 4 percentage points in the median, but by 19 to 28 in copper, TiN and AuAl₂, and in an earlier test by 38 in VN."}, "notes": ["The spectrum is that of independent particles, without local fields or spin–orbit coupling. The free electrons' damping isn't calculated, but taken as 0.1 eV. The transitions between bands are smeared by 0.1 eV, and their lifetimes, which would smooth peaks and dips, are left out.", "A reflectance is a flat surface's at normal incidence, and the colour is that of its mirror reflection in daylight. They and ε are means over polarisations. The film is free-standing and has that mean ε, and the sunlight is AM1.5G. The sphere is far smaller than the wavelength, and a value for a range is a mean over photon energy.", "The lowest plasmon is taken as the first energy at which ε₁ rises through zero with an ε₂ under 2, or under 5 if that zero is sharp. The strongest peak of energy loss can lie far higher. Over 8 eV ε₁ often grazes zero, so the plasmon can be many eV wide, and another zero could have counted. Its energy hasn't been tested against measurement."], "structure": {"cell": {"a": 8.077, "b": 6.776, "c": 4.951}, "sites": [["Mg", "8g", 0.1827, 0.3463, 0.25], ["Pt", "4c", 0, 0.6752, 0.25], ["Zn", "4a", 0, 0, 0]], "relaxed_in": "r²SCAN", "starting_structure": "a guess, made by putting other elements into another crystal's structure, and relaxing or resizing it with learned potentials"}, "values": {"unscreened_plasma_energy_of_free_electrons_eV": 5.36, "least_unscreened_plasma_energy_over_polarisations_eV": 5.13, "polarisation_of_plasmon_and_onset": "none, as they are those of the mean ε", "lowest_plasmon_eV": 12.47, "interband_onset_eV": null, "reflectance_percent": {"450 nm": 63, "550 nm": 69, "633 nm": 66, "650 nm": 66}, "permittivity_at_633_nm": {"ε1": -12, "ε2": 21}, "interband_ε2": {"0.5 eV": 88, "0.75 eV": 53, "1 eV": 28, "1.25 eV": 21, "1.5 eV": 28, "2 eV": 20, "3 eV": 8.2, "5 eV": 4.7}, "plasmonic_quality_−ε1/ε2_at_633_nm": 0.55, "colour_CIELAB": {"L*": 86, "a*": -3, "b*": 4, "C*": 5}, "sunlight_absorbed_by_an_opaque_piece_percent": 31, "daylight_through_a_10_nm_film_percent": 23, "width_of_hyperbolic_range_eV": 0.0, "absorption_of_a_small_sphere_in_water_um2_per_um3": {"400 to 700 nm": 19, "700 to 1350 nm": 4.7}, "mean_interband_ε2_from_800_to_2500_nm": 39}, "ground_state": {"method": "r²SCAN", "program": "dft", "energy_above_hull_meV_per_atom": 0, "magnetic_order": "none"}, "notes_on_the_results": {"notes": ["The DFT code found the electrons' ground state again for the spectrum, with its own PAW datasets, at the structure that an earlier build had relaxed. The spectrum's ε₁ includes, at each photon energy, the part from the empty bands above those that are summed, and from the atoms' cores where their datasets allow that.", "The free electrons' plasma energy is 5.36 eV (5.1 along a, 5.4 along b and 5.6 along c). The mean ε₁ first rises through zero at 9.08 eV, but with an ε₂ of 2.1 that is too damped to count as a plasmon. With such a loss a zero counts only if its width is under a fifth of its energy, and this one's width is more than that energy. The lowest zero that is sharp, or has little loss, is the plasmon at 12.47 eV.", "Up to 8 eV, the mean ε₂ of the transitions between bands has a local peak of 28 at 1.6 eV. It is already over 1 at 0.3 eV, the lowest energy that is looked at, so no onset is given. A clear window, in which it stays under 1 just above the plasmon, is looked for only where the plasmon lies under 5 eV.", "At 633 nm, by axis, ε is −4.9 + 19i along a, −18 + 21i along b and −12 + 23i along c. Depending on the polarisation, it reflects 58% along a, 74% along b and 67% along c, a contrast of 15 points by the unrounded values.", "The absorption of a small sphere of it in water has no strong, clear peak between 0.5 and 5 eV, but rises to 108 μm² per μm³ by 5 eV. The sphere's plasmon needs ε₁ near −3.5 and a small ε₂.", "From 1.25 eV to 1.40 eV, ε₁ is negative for one polarisation and positive for another. But to count as hyperbolic it has to be larger in size than ε₂ in both, and no such range is 0.05 eV wide. Within that stretch it comes nearest at 1.32 eV, where ε is −13 + 19i along a, −15 + 26i along b and 2.8 + 29i along c.", "ε₁ only grazes zero at the plasmon of 12.47 eV, so a small change in ε₁ would remove that crossing. At energies just above the plasmon it stays under 0.02, and it turns negative again at 12.80 eV. Its widest positive stretch after that is from 13.23 eV to the spectrum's end, at 24.00 eV."]}, "run_times": {"this_property": ["r²SCAN single point with independent-particle optics (8 atoms, 448 k-points, 53 empty bands, k·p interpolation between 112 of the k-points): 12 s on 16 vCPUs (Intel Xeon)."]}}